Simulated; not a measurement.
{"formula": "Ca3YAs3", "space_group": "P2_13", "property": "band gap under pressure", "method": {"name": "r²SCAN, from cells of slightly less and more volume with the shape and atoms relaxed, at 0 K", "program": "dft", "known_error": "In our tests of r²SCAN on nine mostly stiff crystals without moments, the gap's dE/d ln V was on average 1.0 eV from the measured one and its dE/dP 7 meV per GPa, though a soft crystal's error per GPa can be many times that."}, "notes": ["The remaining notes are on the crystal's structure and ground state.", "The gap in r²SCAN is typically 20 to 30% too narrow, by our tests."], "structure": {"cell": {"a": 8.872}, "sites": [["Ca", "4a", 0.0667, 0.0667, 0.0667], ["Ca", "4a", 0.5707, 0.5707, 0.5707], ["Ca", "4a", 0.8141, 0.8141, 0.8141], ["Y", "4a", 0.3152, 0.3152, 0.3152], ["As", "12b", 0.0058, 0.2495, 0.38]], "relaxed_in": "r²SCAN", "starting_structure": "a guess, made by putting other elements into another crystal's structure, and relaxing or resizing it with learned potentials"}, "values": {"gap_slope_with_pressure_meV_per_GPa": -27.7, "gap_slope_with_log_volume_eV": 1.51, "least_direct_gap_slope_with_log_volume_eV": 2.04, "hydrostatic_bulk_modulus_GPa": 54.6}, "ground_state": {"method": "r²SCAN", "program": "dft", "energy_above_hull_meV_per_atom": 4, "band_gap_eV": 1.36, "magnetic_order": "none"}, "notes_on_the_results": {"notes": ["With 2% less and more volume (steps of 0.02 in ln V), and the shape and atoms relaxed, the pressure changes by +1.14 and −1.04 GPa, which is a bulk modulus of 54.6 GPa.", "The r²SCAN gap changes by −30 meV when squeezed and by +30 meV when stretched, so dE/d ln V is 1.51 eV and dE/dP is −27.7 meV per GPa.", "The least direct gap changes by −40 meV when squeezed and by +41 meV when stretched, so its dE/d ln V is 2.04 eV and its dE/dP is −37.4 meV per GPa."]}, "run_times": {"this_property": ["r²SCAN relaxation in a fixed cell, 3 runs (28 atoms, 54 k-points): from 19 s (1 step) to 33 s (4 steps) on 16 vCPUs (AMD EPYC), summing to 79 s.", "r²SCAN single point with band energies, 3 runs (28 atoms, 3×3×3 k-mesh, bands at 8 k-points): 13 to 15 s each on 16 vCPUs (AMD EPYC), summing to 41 s.", "Together these used 32 vCPU-minutes."]}}